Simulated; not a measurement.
{"formula": "Sc2MgAl", "space_group": "Fm-3m", "property": "orbital make-up of the electronic states", "method": {"name": "r²SCAN, with Löwdin's projections of the states", "program": "our DFT code", "known_error": "In our tests on 61 crystals, our DFT code and VASP agreed within 0.05 eV on a centre and 1 point on a share nine times in ten, but another choice of orbitals often changes a share by 10 to 60% of itself, and typically moves a centre by 0.1 eV, or by 0.3 for an early metal's d and 0.7 for a metal's p."}, "notes": ["Our DFT code projects the states on free atoms' orbitals, made orthogonal by Löwdin's method, and our own script averages over energy, so counts and shares are approximate.", "A shell's centre is the mean energy of the middle 80% of its filled states, over all its element's atoms, and its marks are the means around their 10% and 90% points. Its count includes its share of the bonds, so a formally empty shell has one too.", "Energies are from the Fermi level, and states are counted down to −17 eV. A shell may have gaps between its marks, so its centre is a mean and needn't be a level. Weight in a distant band can pull a mark far out, and the centre too.", "Densities of states are of both spins, and are converged to about 5%, except beside narrow peaks and in dips. Those at the Fermi level are averaged over about 0.1 eV, so beside a steep edge they take in its tail.", "The rest of the states lies in shells that aren't named, such as most elements' outer s, or in no orbital, as between the atoms. Most metals' empty p shells aren't projected on, so their neighbours' counts and shares take in part of that weight.", "The d shell of Sc is wide enough to take in part of the neighbours' states, so its weight in the filled states and at the Fermi level can be too high."], "structure": {"cell": {"a": 6.927}, "sites": [["Sc", "8c", 0.25, 0.25, 0.25], ["Mg", "4a", 0, 0, 0], ["Al", "4b", 0.5, 0.5, 0.5]], "relaxed_in": "r²SCAN", "starting_structure": "a calculated one from the Materials Project"}, "values": {"filled_shells": {"Sc 3d": {"electrons_per_atom": 2.0, "centre_eV": -1.31, "lower_mark_eV": -3.6, "upper_mark_eV": -0.2}, "Al 3p": {"electrons_per_atom": 3.0, "centre_eV": -2.09, "lower_mark_eV": -4.0, "upper_mark_eV": -0.9}}, "states_at_the_fermi_level_per_eV_per_atom": 0.61, "mean_states_per_eV_per_atom_in_ranges_from_the_fermi_level": {"−1.5 to 0 eV": 0.67, "−0.3 to 0 eV": 0.72, "0 to 0.3 eV": 0.6, "0 to 1.5 eV": 0.85}, "shares_at_the_fermi_level_percent": {"Sc 3d": 81, "Al 3p": 2, "the rest": 16}, "states_at_the_fermi_level_per_eV_per_atom_of_its_element": {"Sc 3d": 1.0, "Al 3p": 0.059}}, "ground_state": {"method": "r²SCAN", "program": "our DFT code", "energy_above_hull_meV_per_atom": 0, "magnetic_order": "none"}, "notes_on_the_results": {"notes": ["Within 1.5 eV of the Fermi level the density of states, per eV and atom and averaged over about 0.1 eV, is highest (1.86) at the upper end of that range. Within 1.5 eV of the Fermi level it is lowest (0.48) at −0.95 eV."]}, "run_times": {"this_property": ["Our DFT code, r²SCAN single point with density of states (4 atoms, 9×9×9 k-mesh, 17×17×17 k-mesh for the density of states): 14 s on 4 vCPUs (AMD EPYC)."]}}